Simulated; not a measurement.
{"formula": "La2GaBi4", "space_group": "P-4m2", "property": "electric field gradients and quadrupole couplings", "method": {"name": "r²SCAN+rVV10", "program": "dft", "known_error": "In our tests on 74 crystals, 83 quadrupole couplings of various elements lay typically 10% from the measured ones, and within 25% four times in five, though small ones can be far off."}, "notes": ["The gradients are for atoms at rest. Vzz is the tensor's principal value of largest size. A coupling is the size of eQVzz/h, for the isotope's tabulated quadrupole moment Q (Stone, IAEA, INDC(NDS)-0833, 2021, and for Bi arXiv:2503.19488). A site's number counts its element's sites in the structure's order. The gradients are calculated with harder PAW data than usual, which can change the gradients at elements other than Bi by about a tenth.", "Spin–orbit coupling is left out, which can move the gradients at and beside Bi. In our tests it moved some heavy elements' by next to nothing, and Bi's in Bi₂Se₃ by over half."], "caution": "Some of these results are doubtful; see the notes after them.", "structure": {"cell": {"a": 4.624, "c": 10.126}, "sites": [["La", "2g", 0, 0.5, 0.2459], ["Ga", "1a", 0, 0, 0], ["Bi", "1c", 0.5, 0.5, 0.5], ["Bi", "1d", 0, 0, 0.5], ["Bi", "2g", 0, 0.5, 0.8405]], "relaxed_in": "r²SCAN+rVV10", "starting_structure": "a calculated one from the Alexandria database"}, "values": {"sites": {"La": {"Vzz_1e21_V_per_m2": -2.68, "asymmetry": 0.33, "isotope": "139La", "quadrupole_coupling_size_MHz": 13.4, "highest_NQR_line_MHz": 2.83}, "Ga": {"Vzz_1e21_V_per_m2": -1.32, "asymmetry": 0.0, "isotope": "69Ga", "quadrupole_coupling_size_MHz": 5.45, "highest_NQR_line_MHz": 2.72}, "Bi1": {"Vzz_1e21_V_per_m2": -84.6, "asymmetry": 0.0, "Vzz_axis": "along c", "isotope": "209Bi", "quadrupole_coupling_size_MHz": 863, "highest_NQR_line_MHz": 144}, "Bi2": {"Vzz_1e21_V_per_m2": -68.6, "asymmetry": 0.0, "Vzz_axis": "along c", "isotope": "209Bi", "quadrupole_coupling_size_MHz": 700, "highest_NQR_line_MHz": 117}, "Bi3": {"Vzz_1e21_V_per_m2": -72.8, "asymmetry": 0.05, "Vzz_axis": "at right angles to c", "isotope": "209Bi", "quadrupole_coupling_size_MHz": 743, "highest_NQR_line_MHz": 124}}}, "ground_state": {"method": "r²SCAN+rVV10", "program": "dft", "energy_above_hull_meV_per_atom": 37, "magnetic_order": "none"}, "notes_on_the_results": {"notes": ["By Löwdin's projections, Bi1's p orbital along the axis of Vzz holds 1.35 electrons, and the two across it 1.00 each on average; Bi2's p orbital along the axis of Vzz holds 1.31 electrons, and the two across it 1.01 each on average; Bi3's p orbital along the axis of Vzz holds 1.35 electrons, and the two across it 1.03 each on average. These counts move charge from anions to cations, so they compare only between sites with like neighbours, and to about 0.03 electron. In our tests such counts followed large changes of a gradient, but not always those of about 10%.", "At La and Ga, a coarser mesh of k-points may change the gradient by up to a quarter, or by 0.04 × 10²¹ V/m² where it is small."]}, "run_times": {"this_property": ["r²SCAN+rVV10 single point with electric field gradients, 2 runs (7 atoms, 800 eV cutoff): 44 s (968 k-points) and 61 s (1,800 k-points) on 16 vCPUs (AMD EPYC).", "r²SCAN+rVV10 single point (7 atoms, 432 k-points): 35 s on 4 vCPUs (AMD EPYC).", "Together these used 30 vCPU-minutes."]}}